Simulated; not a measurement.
{"formula": "CaCo3Si4O12", "space_group": "P1", "property": "band gap", "method": {"name": "HSE06, without phonons or spin–orbit coupling", "program": "dft", "known_error": "In our tests on 44 magnetic insulators of 3d metals, HSE06 missed the measured gap, mostly an edge of absorption, by 0.7 eV on average, and was usually too wide."}, "notes": ["Whether the gap is direct is judged in the zone of the magnetic cell, which is twice as large as the crystal's primitive cell and folds its bands.", "Excitations within a partly filled d shell can absorb light far below this gap.", "The remaining notes are on the crystal's structure and ground state.", "r²SCAN+U can choose the wrong magnetic order, or give one to a crystal that really has none.", "With a U, an order of the d orbitals can distort a crystal far more than it really does."], "values": {"band_gap_eV": 4.03, "gap_type": "direct", "least_direct_gap_eV": 4.03, "sizes_of_the_largest_moments_within_atomic_spheres_μB": {"Co": 2.64}}, "structure": {"cell": {"a": 5.25, "b": 6.622, "c": 6.626, "alpha": 84.98, "beta": 77.43, "gamma": 77.66}, "sites": [["Ca", "1a", 0, 0, 0], ["Co", "1a", 0.0003, 0.3896, 0.613], ["Co", "1a", 0.5005, 0.1999, 0.8007], ["Co", "1a", 0.5005, 0.5564, 0.4469], ["Si", "1a", 0.4908, 0.1022, 0.3194], ["Si", "1a", 0.5091, 0.6815, 0.8997], ["Si", "1a", 0.9992, 0.9152, 0.4958], ["Si", "1a", 0.9997, 0.5038, 0.0862], ["O", "1a", 0.098, 0.3284, 0.9168], ["O", "1a", 0.1155, 0.6793, 0.5638], ["O", "1a", 0.2419, 0.6339, 0.0719], ["O", "1a", 0.2473, 0.9815, 0.3193], ["O", "1a", 0.3978, 0.2694, 0.4991], ["O", "1a", 0.4207, 0.9098, 0.8092], ["O", "1a", 0.5802, 0.1924, 0.0907], ["O", "1a", 0.6023, 0.5031, 0.7309], ["O", "1a", 0.753, 0.6807, 0.0194], ["O", "1a", 0.7572, 0.9293, 0.3664], ["O", "1a", 0.8823, 0.4352, 0.3214], ["O", "1a", 0.9028, 0.0836, 0.6718]], "relaxed_in": "r²SCAN+U (U = 2.3 eV on Co)", "starting_structure": "a calculated one from the Materials Project"}, "ground_state": {"method": "r²SCAN+U", "program": "dft", "energy_above_hull_meV_per_atom": 14, "band_gap_eV": 2.92, "magnetic_order": "antiferromagnetic"}, "notes_on_the_results": {"notes": ["The remaining notes are on the crystal's structure and ground state.", "The crystal's structure is within 0.1 Å of space group C2.", "The crystal's relaxation began in space group C2 with 20 atoms in the primitive cell, and didn't keep that symmetry."]}, "run_times": {"this_property": ["HSE06 single point with band energies (40 atoms, 16 k-points, bands at 4 k-points, spin-polarised): 2.5 min on 16 vCPUs (AMD EPYC)."]}}